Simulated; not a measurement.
{"film": "amorphous Ga–Zn oxide (Ga:Zn = 1:2)", "defect": "one H in an oxygen vacancy", "series": "Single H atoms in oxygen vacancies in amorphous Ga–Zn oxide (Ga:Zn = 1:2), from site to site", "method": "Plane-wave PAW DFT in our DFT code, at the one k-point (¼, ¼, ¼) and at the film's own fixed lattice. r²SCAN found the structures, with the middle of a smooth cutoff at 330 eV in the searches and then at 540 eV. HSE06, DD-PBE0 and HISS are single points at those structures, at 510 eV. DD-PBE0 has 1/ε∞ = 0.302 of exact exchange, by the film's calculated ε∞, and HISS is a double range-separated hybrid. An even number of electrons was relaxed without spin, and then tested for a lower magnetic state in r²SCAN, but in the hybrids only at saddles with a narrow gap. \"HSE06, relaxed\" is no single point, but has each structure converged again in HSE06. At each charge DFT relaxed starting structures about the site, and for a full shell that stayed there a learned potential proposed more. The lowest form at the site was taken, which needn't be the lowest in the cell. Where hops were searched, it then settled, step by step, into any lower minimum that it reaches with its electrons kept, either over less than 0.2 eV or, if that minimum is no hop away, by a way no higher than its lowest hop. Values are for the settled form unless they say otherwise. Only forms with the H on metal were searched, and a hydroxyl beside trapped electrons may lie lower. Further electrons count as the defect's if a metal within 4.2 Å of the H has a good share of them, so their trap may be a new bond beside it. Some starts at −1 moved metals or an O by 1 to 3 Å to make room for one, and how fast such a form arises is unknown. The learned potential followed up only the first round of those starts, and only where that gave a new or lower form. A formation energy has the Fermi level at the conduction edge, counts O from ½O₂ and H from ½H₂ at rest, and has Kumagai and Oba's correction for a charge's images. A level (q/q′) is the Fermi level at which those charges tie. Levels are counted from the same method's conduction edge in the perfect cell, with its atoms at rest, so a negative one is in the gap and a positive one in the band. That edge is at Γ, from a 2×2×2 mesh. Electrons that spread over more than a quarter of the atoms are the band's, and give no value. Atoms' shares and charges, lengths and harmonic wavenumbers are r²SCAN's. A free energy adds the ideal gas and three modes for each atom that comes or goes, and no other change in the film's vibrations or edges. To see whether the glass itself had relaxed, each full shell's form was undone, with any missing O put back in the best of up to 25 holes. A form one hop away wasn't, and may include such a gain. It's the end of one of the lowest few hops, and others may end lower. In, Ga and Zn count as bonded to O within 2.65, 2.35 and 2.5 Å, and to H within 2.45, 2.2 and 2.25. A bond to O is broken or made if it passes that by 0.15 Å on both sides. Coordinates are in Å from the O, the vacant site, the H or the middle of two H.", "film's_making": "The film is modelled by 7 cubic, periodic and stoichiometric cells of 156 atoms, with no surface and no hydrogen of their own. A learned potential cooled each from a melt, at 30 K/ps from 1,900 to 700 K, at no pressure. Most compositions were cooled more slowly, but those like this one then tend to crystallise. 1 more of this film's cells was dropped for beginning to crystallise. r²SCAN relaxed the cells to zero pressure, though a cube keeps a shear stress of about 1 GPa, and aged them: it put a vacancy (neutral, and +2) or a proton at each O, or a hydride beside each metal atom, relaxed, undid that and relaxed again, and kept any form that was over 0.04 eV lower with no O–O or metal–metal bond. A wider search can still find lower ones. A sputtered or ALD film isn't made so, and its structure may differ.", "known_errors": "At 34 sites r²SCAN's search was repeated with twice the effort and another seed. Of their 60 forms, 49 kept their energy within 0.05 eV. Seven came out lower, by up to 0.4 eV (about 30% of r²SCAN's gap), and four higher, by up to 0.75. Forms in five compositions were relaxed again in cells eight times as large, in r²SCAN at the lower cutoff and with no new search. Some bare vacancies then gave their electrons to the band, and fell by 0.4 to 1.5 eV (30% of r²SCAN's gap or more), so the small cell can hold forms that a film wouldn't. They were all three neutral ones whose filled level lay within 0.3 eV of the conduction edge, three of 13 from there to 0.7, and seven of nine at +1 within 0.6, but none of 13 deeper forms. With electrons kept at the defect, 39 levels moved by 0.05 eV (root mean square; 4% of that gap), and 81 formation energies by 0.06, but 20 others, in which more than five atoms move over 0.5 Å, by 0.18 (15%). At the same structures, 16 r²SCAN levels differed in VASP by 0.04 eV, and 40 formation energies by 0.07 (root mean squares; 3 and 5% of the gap). From each method's conduction edge, 29 levels lay on average 0.57 eV higher in r²SCAN than in the RPA with G₀W₀'s edge, and 0.40 higher in HSE06 (19 and 14% of G₀W₀'s gap). DD-PBE0's and HISS's differed from the RPA's by 2 and 5% of it (root mean squares), though their gaps are 17% wider. Those tests were made before starts that rearrange the film were added at −1. With about twice the starts, that form's energy then stayed within 0.05 eV at 11 of 16 sites, fell at two, by up to 0.7 eV (about half of r²SCAN's gap), and rose at three, by up to 0.5. In cells eight times as large, 20 forms with two electrons trapped beside one H were relaxed again too. Five of the nine whose filled level lay over r²SCAN's conduction edge or within 0.3 eV of it gave them to the band, but none of 11 deeper ones. With their electrons kept, their levels moved by 0.05 eV (root mean square; 3% of r²SCAN's gap). ", "lab_check": "We found no measured thermodynamic level or formation energy of this defect in an amorphous film, so those and their trends with composition are unchecked. In crystalline ZnO, r²SCAN makes H on an O site a shallow donor, as is observed. Five of hydrogen's harmonic wavenumbers in crystalline ZnO and In₂O₃ were 5.3% from measured ones in r²SCAN (root mean square, with the stretches' anharmonicity taken out), which just misses our bar of 5%. This defect's two were 8% low and 5% high. HSE06's gap of amorphous InGaZnO₄ is 21% under measured ones, and DD-PBE0's and HISS's are 8 to 9% over.", "cell": {"atoms": "Ga24 Zn48 O84", "side_Å": 12.61, "film's_density_g/cm³": 5.14}, "site": "cell 3, site 124 (GaZn3), an O that was chosen at random, apart from its cell's others", "that_O_in_the_perfect_film": {"its_metals_(and_how_many_O_each_has)": "Ga at 1.87 Å (4 O), Zn at 1.99 Å (4 O), Zn at 2.20 Å (4 O), Zn at 2.21 Å (4 O)", "Bader_charge_e": -1.29, "electron's_potential_energy_over_the_mean_at_O_eV": -0.26, "atoms_within_3.5_Å_xyz": "O 0.00 0.00 0.00; Ga 0.11 -0.98 -1.59; Zn 0.48 0.17 1.92; Zn -1.97 -0.06 0.99; Zn 2.02 0.82 -0.38; O 1.79 -0.27 -2.08; O -1.16 -0.83 2.54; O 0.17 2.22 2.00; O 0.36 -2.77 -1.07; O -0.09 1.86 -2.64; O -0.96 -0.85 -3.07; O -2.55 1.75 1.51; O 2.08 2.78 -0.32"}, "cell's_gap_eV": {"r²SCAN": 1.33, "HSE06": 2.56, "DD-PBE0": 3.78, "HISS": 3.45, "HSE06, relaxed": 2.59}, "calculated_static_permittivity_in_the_correction": 10.6, "charges": [{"charge": "+1", "starting_structures": "27", "hydrogen_is": "H on metal", "hydrogen": [{"nearest_O_Å": 2.765, "its_metals": "Ga at 1.62 Å (3 O), Zn at 1.84 Å (3 O)", "Bader_charge_e": -0.43}], "from_the_chosen_site_Å": 0.96, "film's_change": {"furthest_move": "O by 1.29 Å", "move_over_0.5_Å": "3 O and 5 Zn", "bonds_broken": "1 Ga–O and 4 Zn–O", "bonds_made": "4 Zn–O"}, "atoms_within_3.5_Å_xyz": "H 0.00 0.00 0.00; Ga 0.80 -0.60 -1.28; Zn -1.20 0.22 1.38; O 1.15 -2.39 -0.79; O -0.18 -0.48 -2.80; O 1.48 2.11 1.22; O -0.24 -0.48 2.84; O 2.51 0.19 -1.51; O -2.82 -0.49 0.69; O -1.96 1.80 -1.37; Zn 1.15 0.93 2.65; O -1.58 2.13 1.87; Zn 2.99 1.44 0.14; Ga -3.18 0.53 -0.90; O 0.69 2.28 -2.36; O -1.20 -3.01 1.07; Zn -1.55 3.08 0.10", "H's_wavenumbers_cm⁻¹": [1742, 651, 624], "formation_energy_eV": {"r²SCAN": 3.13, "HSE06": 3.18, "DD-PBE0": 3.65, "HISS": 3.52, "HSE06, relaxed": 3.2}, "of_which_the_images'_correction_in_r²SCAN_eV": 0.09, "to_add_for_a_free_energy_eV": {"note": "Those two gases can't be in equilibrium together. In H₂, water sets a far lower potential for O, which wasn't calculated."}}, {"charge": "0", "starting_structures": "7, of which 1 gave electrons to the conduction band and 1 trapped their charge elsewhere in the film", "hydrogen_is": "H on metal", "hydrogen": [{"nearest_O_Å": 2.761, "its_metals": "Ga at 1.62 Å (3 O), Zn at 1.97 Å (3 O)", "Bader_charge_e": -0.45}], "trapped_electrons": {"of_the_highest_filled_level": "Zn with 3 O has 26% (and gains 0.32 e), Zn with 3 O has 23% (and gains 0.28 e)", "closest_of_those_metals": "Zn–Zn at 2.61 Å, against 2.84 in the perfect film"}, "from_the_chosen_site_Å": 1.15, "film's_change": {"furthest_move": "O by 0.29 Å"}, "trapped_electrons'_Kohn–Sham_level_eV": {"r²SCAN": -0.56, "HSE06": -1.22, "DD-PBE0": -2.3, "HISS": -1.82, "HSE06, relaxed": -1.08}, "formation_energy_eV": {"r²SCAN": 3.84, "HSE06": 3.76, "DD-PBE0": 3.81, "HISS": 3.98, "HSE06, relaxed": 3.75}}, {"charge": "−1", "starting_structures": "62, of which 6 gave electrons to the conduction band and 6 went to another place or bonding", "hydrogen_is": "H on metal", "hydrogen": [{"nearest_O_Å": 2.641, "its_metals": "Zn at 1.59 Å (3 O), Zn at 1.65 Å (3 O)", "Bader_charge_e": -0.42}], "trapped_electrons": {"of_the_highest_filled_level": "Ga with 3 O has 25% (and gains 0.79 e), Zn with 3 O has 18% (and gains 0.38 e)", "closest_of_those_metals": "Ga–Zn at 2.61 Å, against 3.43 in the perfect film"}, "from_the_chosen_site_Å": 1.58, "film's_change": {"furthest_move": "Ga by 0.45 Å"}, "atoms_within_3.5_Å_xyz": "H 0.00 0.00 0.00; Zn -0.79 0.57 1.25; Zn 0.84 1.07 -0.95; O 0.27 0.02 -2.63; O 1.51 -2.22 -0.03; O 2.60 0.60 -0.33; Ga -1.63 -0.56 -2.15; O 0.20 0.50 2.91; O -2.47 -0.48 1.65; Ga 2.81 -1.01 0.46; O -1.20 2.53 1.18; Zn -3.13 0.08 -0.11; O -1.03 -2.44 -1.76; O 0.76 3.04 -1.09; Ga 0.76 -2.87 -1.55", "H's_wavenumbers_cm⁻¹": [1792, 1120, 543], "trapped_electrons'_Kohn–Sham_level_eV": {"r²SCAN": -0.81, "HSE06": -1.54, "DD-PBE0": -2.62, "HISS": -2.12, "HSE06, relaxed": -1.49}, "formation_energy_eV": {"r²SCAN": 3.8, "HSE06": 3.41, "DD-PBE0": 2.99, "HISS": 3.38, "HSE06, relaxed": 3.38}, "of_which_the_images'_correction_in_r²SCAN_eV": 0.14, "to_add_for_a_free_energy_eV": {"for its H, against 0.05 bar of H₂": {"100 °C": 0.33}, "note": "Those two gases can't be in equilibrium together. In H₂, water sets a far lower potential for O, which wasn't calculated."}}], "level_(+1/−1)_from_the_conduction_edge_eV": {"r²SCAN": 0.33, "HSE06": 0.12, "DD-PBE0": -0.33, "HISS": -0.07, "HSE06, relaxed": 0.09}, "stable_charge_at_the_conduction_edge,_before_any_hop": {"r²SCAN": "+1", "HSE06": "+1", "DD-PBE0": "−1", "HISS": "−1", "HSE06, relaxed": "+1"}, "those_methods_agree_on_it": false, "formation_energy_of_this_site's_vacancy_with_no_H,_before_any_settling_elsewhere,_by_charge_eV": {"+2": {"r²SCAN": 4.36, "HSE06": 4.66, "DD-PBE0": 5.69, "HISS": 5.51, "HSE06, relaxed": 4.71}, "0": {"r²SCAN": 3.6, "HSE06": 3.38, "DD-PBE0": 3.42, "HISS": 3.55, "HSE06, relaxed": 3.37}}, "energy_of_filling_it_from_H₂,_for_each_H,_with_electrons_at_the_conduction_edge_eV": {"from charge 0 to +1": {"r²SCAN": -0.47, "HSE06": -0.2, "DD-PBE0": 0.24, "HISS": -0.02, "HSE06, relaxed": -0.17}, "from charge +2 to +1": {"r²SCAN": -1.23, "HSE06": -1.48, "DD-PBE0": -2.04, "HISS": -1.99, "HSE06, relaxed": -1.51}}, "notes": ["At charge 0, in r²SCAN, the highest filled level lies over the conduction edge or within 0.6 eV of it, so in a larger cell the band may take its electrons."], "note_on_the_runs": "A run of rough relaxations has up to four, with the time of all and the steps of the longest.", "run_times": ["rough r²SCAN relaxations of a search, in our DFT code, 48 runs (156 atoms): 56 to 1,460 s each on 4 vCPUs (AMD EPYC, Intel Xeon).", "relaxations with a learned potential, and not DFT, 2 runs (156 atoms): 4 to 5 s each on one shared H100.", "r²SCAN relaxation and single point, in our DFT code, 4 runs (156 atoms): 153 to 607 s each on 8 vCPUs (AMD EPYC, Intel Xeon).", "single points in HSE06, DD-PBE0, HISS, with the search for lower states, in our DFT code (156 atoms): 1,204 s on 16 vCPUs (Intel Xeon).", "HSE06 relaxation and single point, in our DFT code, 4 runs (156 atoms): 25 to 62 s each on one H100.", "r²SCAN force constants by finite differences, in our DFT code, 3 runs (156 atoms): 138 to 235 s each on 8 vCPUs (AMD EPYC, Intel Xeon).", "single points in HSE06, DD-PBE0, HISS, with the search for lower states, in our DFT code, 3 runs (156 atoms): 38 to 145 s each on one H100.", "the molecule O₂ in each method, in our DFT code (2 atoms): 43 s on one H200.", "the molecule H₂ in each method, in our DFT code (2 atoms): 42 s on one H200.", "single points in r²SCAN, HSE06, DD-PBE0, HISS, with the search for lower states, in our DFT code (156 atoms): 112 s on one H100.", "single points in HSE06, with the search for lower states, in our DFT code (156 atoms): 38 s on one H100."]}